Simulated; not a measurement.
{"formula": "Zr4TiZn3", "space_group": "P4/mmm", "property": "electric field gradients and quadrupole couplings", "method": {"name": "r²SCAN", "program": "dft", "known_error": "In our tests on 74 crystals, none a known magnet or with a U, 83 quadrupole couplings lay typically 10% from the measured ones, but small ones can be far off, and in four salts with nearly degenerate d orbitals Fe's Mössbauer splittings were mostly 1.6 to 3 times too large."}, "notes": ["The gradients are for atoms at rest. Vzz is the tensor's principal value of largest size. A coupling is the size of eQVzz/h, for the isotope's tabulated quadrupole moment Q (Stone, IAEA, INDC(NDS)-0833, 2021). A site's number counts its element's sites in the structure's order.", "The gradients are those of the magnetic state, whose order, uneven filling of the orbitals or slight distortion can give a site a gradient or an asymmetry that the structure's symmetry forbids. Where it makes a site's atoms differ, the largest is given. An NQR line leaves out the hyperfine field of that order, which would split it."], "caution": "Some of these results are doubtful; see the notes after them.", "structure": {"cell": {"a": 3.342, "c": 13.624}, "sites": [["Zr", "2g", 0, 0, 0.1322], ["Zr", "2g", 0, 0, 0.378], ["Ti", "1c", 0.5, 0.5, 0], ["Zn", "1d", 0.5, 0.5, 0.5], ["Zn", "2h", 0.5, 0.5, 0.2548]], "relaxed_in": "r²SCAN", "starting_structure": "a calculated one from the Alexandria database"}, "values": {"sites": {"Zr1": {"Vzz_1e21_V_per_m2": -0.63, "asymmetry": 0.0, "isotope": "91Zr", "quadrupole_coupling_size_MHz": 2.68, "highest_NQR_line_MHz": 0.805}, "Zr2": {"Vzz_1e21_V_per_m2": -0.05, "asymmetry": 0.0, "isotope": "91Zr", "quadrupole_coupling_size_MHz": 0.227, "highest_NQR_line_MHz": 0.068}, "Ti": {"Vzz_1e21_V_per_m2": 3.08, "asymmetry": 0.0, "isotope": "49Ti", "quadrupole_coupling_size_MHz": 18.4, "highest_NQR_line_MHz": 3.94}, "Zn1": {"Vzz_1e21_V_per_m2": -0.56, "asymmetry": 0.0, "Vzz_axis": "along c", "isotope": "67Zn", "quadrupole_coupling_size_MHz": 1.66, "highest_NQR_line_MHz": 0.497}, "Zn2": {"Vzz_1e21_V_per_m2": -0.99, "asymmetry": 0.0, "Vzz_axis": "along c", "isotope": "67Zn", "quadrupole_coupling_size_MHz": 2.93, "highest_NQR_line_MHz": 0.878}}}, "ground_state": {"method": "r²SCAN", "program": "dft", "energy_above_hull_meV_per_atom": 15, "magnetic_order": "antiferromagnetic"}, "notes_on_the_results": {"notes": ["At Zr1, Zr2 and Ti, a coarser mesh of k-points may change the gradient by up to a quarter, or by 0.04 × 10²¹ V/m² where it is small.", "The remaining notes are on the crystal's structure and ground state.", "Only some starts reach its moments, and DFT often gives such a metal moments that the real one lacks, so this one's may not be real."]}, "run_times": {"this_property": ["r²SCAN single point with electric field gradients, 2 runs (16 atoms, spin-polarised): 19 s (288 k-points) and 33 s (675 k-points) on 16 vCPUs (AMD EPYC)."]}}